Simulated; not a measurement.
{"formula": "ZnMn2O4", "space_group": "I4_1/amd", "property": "band gap", "method": {"name": "HSE06, without phonons or spin–orbit coupling", "program": "dft", "known_error": "In our tests on 44 magnetic insulators of 3d metals, HSE06 missed the measured gap, mostly an edge of absorption, by 0.7 eV on average, and was usually too wide."}, "notes": ["HSE06's band edges were sought on its k-mesh, at points where the ground state's bands lie at or near their edges, and where its own levels pointed to a narrower gap. So a place that symmetry doesn't fix is usually taken from those bands, and is only rough.", "Excitations within a partly filled d shell can absorb light far below this gap.", "Coordinates of k are in the reciprocal axes of the conventional cell.", "The remaining notes are on the crystal's structure and ground state.", "r²SCAN+U can choose the wrong magnetic order, or give one to a crystal that really has none."], "caution": "The crystal's structure or ground state is in some doubt; see the notes after the results.", "structure": {"origin_choice": 2, "cell": {"a": 5.721, "c": 9.265}, "sites": [["Zn", "4a", 0, 0.75, 0.125], ["Mn", "8d", 0, 0, 0.5], ["O", "16h", 0, 0.0237, 0.2546]], "relaxed_in": "r²SCAN+U (U = 1.7 eV on Mn)", "starting_structure": "a calculated one from the Materials Project"}, "values": {"band_gap_eV": 2.93, "gap_type": "indirect", "valence_top_at": "near k = (0.35, 0.31, 0.43)", "conduction_bottom_at": "near k = (0.5, 0.5, 0.29)", "least_direct_gap_eV": 3.02, "least_direct_gap_at": "near k = (0.48, 0.48, 0.55)", "sizes_of_the_largest_moments_within_atomic_spheres_μB": {"Mn": 3.33}}, "measured": ["Measured: band gap 1.7 eV (spinel, p-type)."], "ground_state": {"method": "r²SCAN+U", "program": "dft", "energy_above_hull_meV_per_atom": 0, "band_gap_eV": 1.48, "magnetic_order": "antiferromagnetic"}, "notes_on_the_results": {"notes": ["The remaining notes are on the crystal's structure and ground state.", "The crystal's relaxation began in space group C2/m with 14 atoms in the primitive cell, and ended within 0.03 Å of the higher symmetry of space group I4_1/amd.", "In its magnetic order, a distortion strains the crystal by up to 0.4%, which is averaged out in the structure that is given."]}, "run_times": {"this_property": ["HSE06 single point with band energies (14 atoms, 4×4×4 k-mesh, bands at 5 k-points, spin-polarised): 42 s on 16 vCPUs (AMD EPYC)."]}}